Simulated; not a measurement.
{"material": "amorphous Al₇₂Sr₁₅B₁₃ oxide", "family": "silicate glasses and oxynitrides", "design": {"base": "Al", "second": "Sr", "second_percent": 15, "third": "B", "third_percent": 13, "fourth": null, "fourth_percent": 0, "nitrogen": 0}, "nominal_atomic_percent": {"Al": 29.69, "B": 5.36, "O": 58.76, "Sr": 6.19}, "method": "One cell of this glass, which learned potentials quenched from the melt and DFT then relaxed. One cell's values scatter about the glass's. Springs kept the hot anions from pairing. So fast a quench leaves more disorder than a real glass has, and the composition may really crystallise or unmix. VASP then calculated the cells in r²SCAN+rVV10 at one k-point, without spin. A cell counts as relaxed if no force is over 0.15 eV/Å. A learned potential proposes how the ions follow a strain or a field, and directions in which it slides are pinned. That can leave one cell's modulus a fifth too high. The moduli are Voigt's averages, an upper bound. Neighbours are counted within 1.32 times the cation's usual distance to its three nearest anions, and their means are over the cations. The mean bond length averages each kind of bond's median. The formation energy is from the elements' crystals and molecules, whose runs had their own cutoff and k-meshes, with no correction. The electrons' responses are plain r²SCAN's. The spectrum is of independent electrons on a finer mesh, with the empty bands raised by HSE06's shift. Tauc's line is fitted where α is 30,000 to 200,000 per cm, and no gap is given where it ends well below the cells' lowest transitions. The index is at 633 nm, from ε∞ in a finite field, with that spectrum's dispersion.", "check_against_measurements": {"summary": "Against measurements on dense films and bulk glasses of oxides and oxynitrides, this method's mean error, and its root-mean-square error in a change, were: density 1% low and 5% (45 cases); Young's modulus 18% low and 21% (29 cases); index 1% high and 3% (34 cases); dielectric constant κ 3% low and 37% (76 cases); Tauc gap 13% low and 23% (31 cases, and 1 with no value). Over amorphous materials of all sorts, they were 1% high and 2% for 50 bond lengths, and 1% high and 13% for 53 coordination numbers. No formation energy or thermal conductivity was compared.", "properties": {"density": {"bar": "met", "least_change_taken_as_resolved": "12%"}, "Young's modulus": {"bar": "missed, with an error in a change of 21% (23% among films), against a bar of 11% and 64% for predicting no change", "least_change_taken_as_resolved": "26%"}, "refractive index": {"bar": "missed, with an error in a change of 4.1% among films, against a bar of 3.5% and 19% for predicting no change", "least_change_taken_as_resolved": "7%"}, "dielectric constant κ": {"bar": "missed, with an error in a change of 37% (45% among films), against a bar of 15% and 90% for predicting no change", "least_change_taken_as_resolved": "45%"}, "Tauc gap": {"bar": "missed, with an error in a change of 23%, against a bar of 9% and 39% for predicting no change", "least_change_taken_as_resolved": "26%"}, "mean bond length": {"bar": "missed, with an error in a change of 2.7% among films, against a bar of 2% and 22% for predicting no change", "least_change_taken_as_resolved": "4%"}, "mean coordination number": {"bar": "missed, with an error in a change of 13% (15% among films), against a bar of 10% and 69% for predicting no change", "least_change_taken_as_resolved": "17%"}}}, "atoms_in_the_cell": {"Al": 30, "B": 6, "O": 60, "Sr": 6}, "density_g_per_cm3": 3.211, "youngs_modulus_gpa": 99.815, "mean_coordination": 4.595, "mean_bond_length_angstrom": 1.936, "formation_energy_ev_per_atom": -3.142, "static_dielectric_constant": 8.403, "refractive_index": 1.649, "tauc_gap_ev": 5.71, "bulk_modulus_gpa": 77.615, "shear_modulus_gpa": 38.819, "electronic_dielectric_constant": 2.679, "hse06_gap_between_levels_at_gamma_ev": 5.299, "failures": [], "structure_from_the_learned_potential": {"cubic_cell_side_angstrom": 10.706, "positions_angstrom": {"Al": [[2.394, 6.536, 5.16], [8.777, 10.624, 9.01], [3.67, 1.977, 0.74], [3.377, 9.91, 10.137], [6.295, 8.433, 4.764], [7.551, 4.772, 9.372], [6.578, 6.107, 3.028], [3.371, 4.77, 9.504], [9.134, 6.44, 0.825], [10.249, 9.053, 0.279], [7.301, 6.046, 6.278], [1.182, 7.49, 2.079], [0.788, 9.562, 8.226], [1.268, 3.964, 5.698], [0.228, 4.592, 9.848], [9.311, 7.176, 8.803], [0.924, 6.265, 7.922], [9.878, 2.823, 8.052], [4.712, 4.439, 4.872], [7.738, 10.224, 1.439], [3.036, 8.886, 4.232], [8.188, 0.062, 4.48], [1.722, 2.641, 2.895], [10.42, 4.729, 2.508], [4.873, 8.751, 1.822], [9.988, 1.514, 3.187], [1.915, 10.45, 2.159], [6.293, 0.53, 9.459], [1.549, 0.773, 5.393], [7.794, 8.947, 7.236]], "B": [[5.89, 2.817, 10.317], [9.86, 0.278, 6.375], [3.43, 2.366, 6.178], [9.552, 4.376, 5.552], [5.371, 5.178, 7.478], [3.479, 7.119, 0.243]], "O": [[9.625, 3.16, 2.87], [10.046, 4.804, 0.656], [5.883, 2.227, 9.096], [7.781, 0.395, 10.487], [7.674, 9.184, 4.002], [7.051, 6.779, 4.602], [2.402, 6.855, 1.033], [5.333, 7.2, 2.469], [9.867, 0.873, 4.923], [8.555, 8.84, 8.813], [0.32, 7.912, 7.856], [8.141, 6.284, 9.991], [6.298, 8.439, 6.528], [0.573, 10.614, 6.676], [0.827, 9.169, 1.535], [1.4, 4.257, 2.434], [4.312, 4.694, 8.064], [1.329, 2.427, 4.612], [6.633, 5.415, 7.974], [3.128, 5.067, 4.53], [8.772, 8.874, 1.178], [3.023, 8.0, 5.824], [5.72, 4.554, 3.423], [3.218, 0.989, 6.059], [5.468, 2.04, 0.705], [6.964, 1.2, 4.835], [10.386, 6.608, 2.348], [6.466, 4.021, 10.578], [0.807, 1.197, 2.332], [0.354, 2.981, 9.254], [2.402, 9.532, 8.779], [4.023, 8.409, 0.202], [7.162, 0.001, 8.001], [10.128, 5.547, 8.501], [4.795, 9.29, 4.502], [2.837, 0.4, 0.624], [8.352, 3.41, 8.629], [7.953, 5.729, 2.056], [4.815, 10.434, 9.406], [1.912, 10.328, 4.12], [8.949, 9.882, 6.151], [5.48, 5.426, 6.108], [3.376, 2.303, 2.463], [9.428, 1.117, 7.529], [1.41, 5.699, 6.346], [10.479, 10.221, 9.604], [1.805, 7.489, 3.744], [8.512, 7.182, 6.944], [4.145, 6.1, 10.393], [3.32, 3.43, 10.591], [3.344, 9.354, 2.486], [8.229, 4.574, 5.754], [10.304, 3.544, 6.419], [2.493, 3.165, 6.704], [1.772, 5.425, 9.242], [4.61, 2.821, 5.578], [10.316, 7.408, 10.426], [10.367, 4.946, 4.589], [6.026, 10.034, 1.743], [8.554, 0.616, 2.653]], "Sr": [[9.58, 7.59, 4.56], [7.437, 3.238, 2.037], [4.96, 0.833, 3.704], [4.302, 9.62, 7.121], [3.672, 4.949, 1.962], [6.951, 2.398, 6.84]]}}, "structure_relaxed_by_dft": {"cubic_cell_side_angstrom": 10.687, "positions_angstrom": {"Al": [[2.377, 6.513, 5.15], [8.755, 10.614, 8.993], [3.669, 1.963, 0.733], [3.364, 9.892, 10.126], [6.284, 8.404, 4.753], [7.543, 4.776, 9.358], [6.563, 6.093, 3.018], [3.36, 4.756, 9.476], [9.106, 6.442, 0.819], [10.225, 9.039, 0.277], [7.29, 6.037, 6.263], [1.177, 7.469, 2.066], [0.783, 9.548, 8.214], [1.283, 3.949, 5.698], [0.229, 4.591, 9.835], [9.295, 7.171, 8.776], [0.927, 6.269, 7.915], [9.875, 2.82, 8.043], [4.698, 4.422, 4.865], [7.712, 10.207, 1.431], [3.03, 8.865, 4.224], [8.18, 0.055, 4.464], [1.724, 2.639, 2.888], [10.402, 4.72, 2.488], [4.862, 8.732, 1.818], [9.964, 1.512, 3.171], [1.908, 10.43, 2.161], [6.269, 0.547, 9.439], [1.557, 0.772, 5.393], [7.77, 8.931, 7.228]], "B": [[5.883, 2.829, 10.291], [9.841, 0.28, 6.362], [3.431, 2.349, 6.206], [9.549, 4.36, 5.534], [5.35, 5.184, 7.449], [3.482, 7.108, 0.23]], "O": [[9.6, 3.158, 2.869], [10.013, 4.802, 0.646], [5.879, 2.247, 9.059], [7.759, 0.4, 10.467], [7.663, 9.159, 3.997], [7.05, 6.761, 4.585], [2.404, 6.848, 1.023], [5.303, 7.18, 2.478], [9.858, 0.868, 4.903], [8.541, 8.833, 8.799], [0.302, 7.903, 7.836], [8.119, 6.3, 9.962], [6.286, 8.388, 6.516], [0.578, 10.598, 6.673], [0.816, 9.151, 1.537], [1.401, 4.245, 2.398], [4.267, 4.734, 8.017], [1.36, 2.426, 4.609], [6.615, 5.389, 7.953], [3.101, 5.027, 4.535], [8.739, 8.85, 1.162], [2.993, 7.983, 5.82], [5.704, 4.542, 3.417], [3.227, 0.968, 6.067], [5.465, 2.025, 0.688], [6.963, 1.207, 4.815], [10.36, 6.595, 2.342], [6.466, 4.028, 10.568], [0.807, 1.197, 2.331], [0.372, 2.981, 9.245], [2.39, 9.483, 8.78], [4.032, 8.4, 0.197], [7.134, 10.683, 7.982], [10.115, 5.541, 8.486], [4.787, 9.264, 4.507], [2.82, 0.398, 0.633], [8.352, 3.421, 8.611], [7.934, 5.72, 2.045], [4.782, 10.454, 9.39], [1.912, 10.313, 4.115], [8.925, 9.868, 6.141], [5.473, 5.434, 6.074], [3.38, 2.305, 2.456], [9.407, 1.123, 7.518], [1.408, 5.679, 6.348], [10.454, 10.206, 9.589], [1.816, 7.462, 3.725], [8.498, 7.164, 6.942], [4.147, 6.084, 10.359], [3.331, 3.415, 10.556], [3.337, 9.333, 2.482], [8.222, 4.569, 5.731], [10.296, 3.526, 6.41], [2.477, 3.134, 6.732], [1.768, 5.431, 9.238], [4.61, 2.821, 5.602], [10.309, 7.397, 10.407], [10.374, 4.927, 4.574], [6.008, 10.022, 1.752], [8.541, 0.603, 2.64]], "Sr": [[9.563, 7.563, 4.563], [7.406, 3.211, 2.057], [4.941, 0.835, 3.727], [4.295, 9.568, 7.129], [3.67, 4.935, 1.947], [6.959, 2.414, 6.815]]}}, "run_times": ["melt and quench on the learned potential PET-MAD-S 1.6 (with VASP's single points, to correct its pressure), 6 runs (97 to 102 atoms): 5,754 to 8,146 s each on 4 vCPUs (AMD EPYC).", "r²SCAN+rVV10 relaxation in VASP, 6 runs (97 to 102 atoms): 227 to 1,111 s each on 16 vCPUs (AMD EPYC, Intel Xeon).", "r²SCAN response to a field in VASP, 4 runs (97 to 102 atoms): 526 to 1,645 s each on 16 vCPUs (AMD EPYC, Intel Xeon).", "r²SCAN+rVV10 force constants in VASP, 4 runs (97 to 102 atoms): 552 to 1,318 s each on 16 vCPUs (AMD EPYC).", "r²SCAN+rVV10 elastic constants in VASP, 6 runs (97 to 102 atoms): 781 to 1,950 s each on 16 vCPUs (AMD EPYC, Intel Xeon).", "HSE06 levels in VASP, 4 runs (97 to 102 atoms): 88 to 175 s each on 16 vCPUs (AMD EPYC, Intel Xeon).", "r²SCAN optical spectrum in VASP, 4 runs (97 to 102 atoms): 530 to 826 s each on 16 vCPUs (AMD EPYC, Intel Xeon)."]}